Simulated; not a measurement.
{"formula": "HfTaIr", "space_group": "Pmmn", "property": "Bader charges", "method": {"name": "r²SCAN, with Bader's analysis of the density", "program": "our DFT code", "known_error": "In our tests on over 100 crystals, our DFT code's and VASP's mean charges of an element differed by 0.01 e in the median, and by about 0.3 e at most, in perchlorates, where our DFT code's match a calculation with all the electrons."}, "notes": ["A Bader charge is not an oxidation state: in a salt it's usually smaller, and in an alloy it also counts how the atoms share the space.", "Our own script averages the atoms' charges, and gives any maximum of the density on a bond between two like atoms of a non-metal or metalloid to those atoms.", "Electrons between the atoms, as in an electride, count as an atom's unless the density has a maximum there.", "The values leave out spin–orbit coupling."], "structure": {"origin_choice": 2, "cell": {"a": 3.221, "b": 4.436, "c": 7.62}, "sites": [["Hf", "2a", 0.25, 0.25, 0.1452], ["Ta", "2b", 0.25, 0.75, 0.4923], ["Ir", "2a", 0.25, 0.25, 0.7852]], "relaxed_in": "r²SCAN", "starting_structure": "a calculated one from the Alexandria database"}, "values": {"mean_charges_e": {"Hf": 1.64, "Ta": 0.51, "Ir": -2.14}, "mean_basin_volumes_Å3": {"Hf": 13.7, "Ta": 16.1, "Ir": 24.6}}, "ground_state": {"method": "r²SCAN", "program": "our DFT code", "energy_above_hull_meV_per_atom": 95, "magnetic_order": "none"}, "run_times": {"this_property": ["Our DFT code, r²SCAN single point with Bader charges (6 atoms, 840 k-points): 55 s on 4 vCPUs (Intel Xeon)."]}}